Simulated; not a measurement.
{"fragment": "AlH3(N(CH3)3)", "formula": "AlC3H12N", "face": "Al₃Sc(111)", "about": "Part of a network of reactions for the thermal atomic layer deposition of Al3Sc on itself. The slab was cut from the crystal at rev-vdW-DF2's lattice (a = 4.094 Å), and is 7.3 Å thick, with its lowest 50% of atoms held and Al and Sc outermost. In rev-vdW-DF2 it had the lowest surface energy of 9 endings of 5 low-index faces that aren't polar, each in its smallest cell, at chemical potentials midway between those of the film's equilibria with its two neighbouring solids. In rev-vdW-DF2's tests of this slab with Cl, CO and an adatom, a finer k-mesh than the energies' moved an energy of adsorption by up to 0.03 eV (2.3%), a wider cell (where the site was the same) by 0.04 eV (2.8%), and more held layers by 0.11 eV (7.6%), where the percentages are of those energies' mean size.", "method": "Plane-wave PAW DFT. rev-vdW-DF2 made the structures and vibrations, from starts that learned potentials proposed, and r²SCAN+rVV10, optB88-vdW and RPBE are single points on those structures. optB88-vdW is close kin to rev-vdW-DF2, so their agreement shows little, and RPBE has no dispersion, so it binds large fragments too weakly. A star marks what is adsorbed. Each fragment is alone in its cell on a clean face, where a film that grows is crowded and rough. Energies are electronic, with no zero-point energy unless they say so. The slab is Al48Sc16, with its lowest 32 atoms held, in a cell of 1.16 nm² by 25 Å, with a dipole correction. Its k-mesh is 2×2 shifted for structures and 3×3 shifted for energies, which are extrapolated from a Gaussian smearing of 0.2 eV. Each energy had a search for lower electronic states. rev-vdW-DF2's also tested for a magnet, and the other methods have spin only where it found one. Free molecules and solids were relaxed in rev-vdW-DF2 too, in cells and meshes of their own, and each method has one cutoff for them and the slab. Atoms count as bonded within 1.22 times the sum of their covalent radii plus 0.1 Å, and hollows of different stacking aren't told apart. Wavenumbers are with the slab held still, so by the reduced mass the stretch of a bond to one of its atoms is too low, by up to about half where that atom is much the lighter.", "search": "The learned potential PET-MAD relaxed 112 starts, which were made by bringing the free molecule down onto the face, and as that could put its centre on the slab, 72 more that were docked. It then tried 96 changes to the lowest. Another learned potential relaxed 144 more starts. DFT relaxed 5 of the proposed structures.", "known_errors": ["Against 9 binding energies of H, O and small molecules on Ru, Rh and Ir, derived from measurements, the mean absolute error was 0.33 eV (29% of the mean size) in rev-vdW-DF2, 0.49 (43%) in r²SCAN+rVV10, 0.33 (29%) in optB88-vdW and 0.29 (25%) in RPBE. In rev-vdW-DF2, all of them were too strong. RPBE's error is mostly that of NH₃ and two alkanes, which it binds too weakly or not at all. In rev-vdW-DF2, 7 differences between them of over 0.2 eV (0.61 on average) were 25% off, and 100% had the right sign. So rev-vdW-DF2 missed our pass mark (0.2 eV and 25%, with differences under 50% off and 85% right in sign). Trends between faces are barely tested. No measured case had a halogen, a precursor or a large ligand, or was on Mo or a compound.", "In all 26 whole reactions that were checked against tabulated enthalpies (of metal halides, carbonyls and RuO₄), all four methods put the way from the gaseous precursor to the film too far uphill, by a mean 1.6 to 1.9 eV a molecule (47% to 57% of the mean size). Their spread doesn't show this error, and how it's shared among the steps is unknown.", "A random 75 early fragments were searched again, about three times as hard and from another seed. In rev-vdW-DF2 that found a state over 0.1 eV lower (3% of a mean formation energy) in 6 of them, by at most 0.8 eV. The larger ones among them had had about 50 to 65 starts on PET-MAD, where later ones have 112."], "first_starts_that_became_something_else_on_PET-MAD": {"AlH2(N(CH3)3)* + H*": 14}, "adsorption_energy_eV": {"reaction": "AlH3(N(CH3)3)(g) → AlH3(N(CH3)3)*", "rev-vdW-DF2": -1.5, "r²SCAN+rVV10": -1.63, "optB88-vdW": -1.5, "RPBE": -0.69, "range": "0.94 eV, 71% of their mean size (0.13 eV without RPBE)", "signs": "agree"}, "formation_energy_eV": {"reaction": "Al(solid) + 3 CH4(g) + NH3(g) → AlH3(N(CH3)3)* + 1.5 H2(g)", "rev-vdW-DF2": 1.1, "r²SCAN+rVV10": 1.3, "optB88-vdW": 0.89, "RPBE": 2.68, "range": "1.79 eV, 120% of their mean size (0.41 eV without RPBE)", "signs": "agree"}, "desorption": {"about": "Whole, by detailed balance with an ideal gas, assuming that every collision sticks with no barrier, on 15 sites a nm². It may react sooner. The adsorbate's atoms vibrate harmonically on a rigid slab, with imaginary modes and those under 50 cm⁻¹ raised to that, which understates the entropy of what is loosely bound.", "°C": [200, 300, 400], "rev-vdW-DF2_zero_point_change_on_adsorbing_eV": 0.03, "free_energy_of_adsorption_at_10_Pa_eV": {"rev-vdW-DF2": [-0.2, 0.06, 0.31], "r²SCAN+rVV10": [-0.33, -0.07, 0.19], "optB88-vdW": [-0.2, 0.06, 0.32], "RPBE": [0.6, 0.86, 1.12]}, "log10_rate_constant_per_s": {"rev-vdW-DF2": [1.8, 4.4, 6.2], "r²SCAN+rVV10": [0.4, 3.3, 5.3], "optB88-vdW": [1.8, 4.4, 6.2], "RPBE": [10.4, 11.5, 12.2], "range": [10.0, 8.2, 6.9], "range_without_RPBE": [1.4, 1.1, 0.9]}}, "in_rev-vdW-DF2": {"bonded": "Al to 2 Al and 1 Sc; H to 1 Sc; H to 1 Al", "bonds_to_the_slab_Å": {"Al1–Al(s)": [2.73, 3.04], "Al1–Sc(s)": [2.92], "H16–Sc(s)": [2.02], "H17–Al(s)": [1.79]}, "own_bonds_Å": {"Al1–N6": 2.1, "C2–N6": 1.48, "N6–C7": 1.48, "N6–C11": 1.48, "Al1–H15": 1.6, "Al1–H16": 1.68, "Al1–H17": 1.76}, "bader_charge_e": -0.37, "bader_charges_e": {"Al1": 2.03, "C2": 0.29, "N6": -1.11, "C7": 0.29, "C11": 0.28}, "work_function_eV": {"clean": 4.43, "with_it": 3.21}, "d_band_centre_of_the_bonded_atoms_when_clean_eV": 1.95, "largest_move_of_a_slab_atom_Å": 0.1, "wavenumbers_cm-1": "45 48 52 97 131 144 236 241 257 286 291 297 408 413 428 471 497 598 633 806 987 990 1034 1071 1081 1087 1132 1211 1212 1231 1235 1387 1388 1425 1427 1430 1440 1452 1453 1465 1513 1801 2911 2925 2929 2992 3008 3009 3024 3041 3043", "poses_and_their_eV_above_it_on_the_structures_mesh": [["Al to 2 Al and 1 Sc; H to 1 Sc; H to 1 Al", 0.0], ["Al to 2 Al and 1 Sc; H to 1 Al; H to 1 Sc", 0.01]], "structure_Å": "Al1 0.00 0.00 2.27; C2 1.19 0.94 4.74; H3 1.13 -0.12 5.01; H4 2.10 1.11 4.14; H5 1.23 1.56 5.65; N6 0.01 1.31 3.92; C7 -1.23 1.09 4.71; H8 -1.21 1.70 5.63; H9 -2.10 1.37 4.10; H10 -1.30 0.02 4.97; C11 0.10 2.73 3.53; H12 0.13 3.38 4.43; H13 -0.77 3.00 2.92; H14 1.01 2.89 2.94; H15 -0.20 -1.33 3.15; H16 1.51 0.57 1.82; H17 -1.56 0.65 1.81; Sc(s) 1.47 0.51 -0.20; Al(s) -1.46 0.50 0.02; Al(s) 0.00 -1.99 -0.03"}, "doubts": ["Some of these results are doubtful; see the notes after them."], "notes_on_the_results": {"doubts": ["In DFT 2 of its 5 starts didn't stay whole, and the lowest of those became AlH2(N(CH3)3)* + H*, so this minimum may be a high and short-lived one, whose energy is no guide to how strongly the face binds it."]}, "run_times": ["a search for a fragment's poses with the learned potential PET-MAD (81 atoms): 1,122 s on 16 vCPUs (AMD EPYC).", "relaxations with a learned potential, and not DFT (81 atoms): 30 s on one shared H100.", "rev-vdW-DF2 relaxation of a slab, 6 runs (64 to 81 atoms): 17 to 228 s each on 16 vCPUs (AMD EPYC).", "rev-vdW-DF2 single point on a slab, with a search for lower electronic states, 3 runs (64 to 81 atoms): 14 to 224 s each on 16 vCPUs (AMD EPYC).", "r²SCAN+rVV10 single point on a slab, with a search for lower electronic states, 2 runs (64 to 81 atoms): 59 to 151 s each on 16 vCPUs (AMD EPYC).", "optB88-vdW single point on a slab, with a search for lower electronic states, 2 runs (64 to 81 atoms): 23 to 53 s each on 16 vCPUs (AMD EPYC).", "RPBE single point on a slab, with a search for lower electronic states, 2 runs (64 to 81 atoms): 12 to 32 s each on 16 vCPUs (AMD EPYC).", "rev-vdW-DF2 force constants of an adsorbate by finite differences in the DFT code, 3 runs (81 atoms): 352 to 468 s each on 16 vCPUs (AMD EPYC)."]}